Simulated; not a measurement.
{"formula": "UCo6Ge6", "space_group": "P6/mmm", "property": "relaxed structure and formation energy", "method": {"name": "r²SCAN", "program": "dft", "known_error": "On compounds of Pa to Cm in our tests, with or without rVV10, it missed over 50 measured formation enthalpies by 0.07 to 0.08 eV per atom and 147 volumes by 2.2% on average. Its competing phases and elements may have used any of our builds. Put on one zero, their energies agreed within 0.13 meV per atom in nine of ten, but about one magnetic run in fifty ended in another state."}, "notes": ["A learned potential took the relaxation's first steps, and DFT finished it. No distortion of lower symmetry was looked for, except any that an order of spins or orbitals brings, so the crystal may be unstable against one.", "The values with spin–orbit coupling rest on a further run, with no atom moved and the spins started along c. All the others leave it out. With Pa to Cm we haven't tested the coupling's effect on the formation energy against measurement, and it can differ much between functionals and between programs.", "The hull is built from a list of measured and predicted phases of these elements, in the same method. Most of those were relaxed by a learned potential and then loosely by DFT, which in a few left the potential's cell as it was.", "In our tests the cohesive energies of 22 transition metals missed by 0.4 eV per atom on average, and a compound carries its elements' errors in proportion.", "In our tests the cohesive energies of Th to Cm missed by up to 1 eV per atom.", "The states at the Fermi level are averaged over about 0.1 eV.", "A label such as Ge1 counts that element's sites, in the structure's order.", "Our list of phases has no other structure of this formula, so none was compared.", "r²SCAN puts the magnetic metals Cr, Fe and Co too low in energy beside many of their compounds, so one that has been made can seem unstable, most of all where that element is among its competing phases. In our tests, the formation energies of CoSb, Co₂P, Zr₂Co, HfCo₂, FeGe, FeSi and Cr₃Si lay about 0.1 to 0.2 eV per atom above measured ones, but those of Pt's alloys with Cr or Fe (CrPt₃, FePt, FePt₃ and Fe₃Pt) lay about as far below.", "A partly filled 5f shell has several states in r²SCAN, and a calculation can end in one that is up to 0.1 eV per atom above the lowest, with another gap and another ranking of the magnetic orders. In our tests, r²SCAN's volumes for metals with moments on uranium ran from 4% too small to 7% too large.", "The moments on uranium are the spins alone, without the orbital moment, which opposes the spin and is usually as large or larger. The real moments on uranium, and their order, may be quite different, and in many such metals they vanish.", "Uranium has no stable isotope, so this crystal is radioactive.", "DFT can miss strong correlation in the 5f bands of uranium, so the real states at the Fermi level may be quite different.", "r²SCAN can give a metal moments that are too large, or that the real one lacks, and can choose the wrong order."], "structure": {"cell": {"a": 5.069, "c": 7.808}, "sites": [["U", "1a", 0, 0, 0], ["Co", "6i", 0.5, 0, 0.2521], ["Ge", "2c", "1/3", "2/3", 0], ["Ge", "2d", "1/3", "2/3", 0.5], ["Ge", "2e", 0, 0, 0.3469]], "relaxed_in": "r²SCAN", "before_relaxation": {"source": "a calculated one from the Materials Project", "space_group": "P6/mmm", "cell": {"a": 5.096, "c": 7.884}, "sites": [["U", "1a", 0, 0, 0], ["Co", "6i", 0.5, 0, 0.2501], ["Ge", "2c", "1/3", "2/3", 0], ["Ge", "2d", "1/3", "2/3", 0.5], ["Ge", "2e", 0, 0, 0.3463]]}}, "values": {"formation_energy_eV_per_atom": -0.098, "energy_above_hull_meV_per_atom": 122, "cohesive_energy_eV_per_atom": 4.49, "band_gap_eV": 0.0, "states_at_fermi_level_per_eV_per_atom": 0.42, "unenhanced_sommerfeld_coefficient_mJ_per_K2_per_mol_of_atoms": 0.98, "density_g_per_cm3": 9.82, "volume_Å3_per_atom": 13.36, "magnetic_order": "ferromagnetic", "kind_of_order_is_decided_in_this_method": true, "net_moment_μB_per_formula_unit": 2.86, "formation_energy_with_spin_orbit_eV_per_atom": -0.103, "band_gap_with_spin_orbit_eV": 0.0, "states_at_fermi_level_with_spin_orbit_per_eV_per_atom": 0.42, "dimensions_of_bonding": 3, "is_polar": false, "nearest_neighbours_Å": {"Ge–Ge": 2.39, "Co–Ge": 2.43, "U–Ge": 2.71}, "neighbours": {"U": "8 Ge (2 at 2.71 and 6 at 2.93 Å) and 12 Co at 3.21 Å", "Co": "6 Ge (2 at 2.43, 2 at 2.45 and 2 at 2.64 Å), 4 Co at 2.53 Å and 2 U at 3.21 Å", "Ge1": "6 Co at 2.45 Å, 3 U at 2.93 Å and 3 Ge at 2.93 Å", "Ge2": "6 Co at 2.43 Å", "Ge3": "1 Ge at 2.39 Å, 6 Co at 2.64 Å and 1 U at 2.71 Å"}, "lowest_mixture_of_other_formulas": [{"formula": "CoGe", "space_group": "Pnma", "share_of_atoms": 0.615, "formation_energy_eV_per_atom": -0.104, "structure_is_by_analogy": true}, {"formula": "UCo2Ge2", "space_group": "I4/mmm", "share_of_atoms": 0.385, "formation_energy_eV_per_atom": -0.407, "structure_is_from": "the Materials Project"}], "energy_above_that_mixture_meV_per_atom": 122}, "notes_on_the_results": {"notes": ["The formation energy is relative to α-U, ferromagnetic fcc Co (lower in r²SCAN than its usual form) and diamond Ge.", "The relaxed crystal is itself among the listed phases, one from the Materials Project, and the Materials Project or the COD lists a sample in its space group."]}, "run_times": {"relaxation_and_ground_state": ["r²SCAN single point, 2 runs (13 atoms, spin-polarised): 16 s (75 k-points) and 2.4 min (1,152 k-points) on 4 vCPUs.", "r²SCAN single point (13 atoms, 700 k-points, spin-polarised): 31 s on 16 vCPUs (AMD EPYC).", "r²SCAN relaxation (13 atoms, 320 k-points, spin-polarised, 6 steps): 6.9 min on 4 vCPUs (Intel Xeon Platinum 8488C).", "r²SCAN relaxation, 2 runs (spin-polarised, 6 steps): 3.0 min (26 atoms, 120 k-points) and 27 min (52 atoms, 64 k-points) on 16 vCPUs (AMD EPYC).", "r²SCAN single point, 3 runs (13 atoms, light settings): from 10 s (320 k-points) to 20 s (384 k-points, spin-polarised) on 4 vCPUs (AMD EPYC), summing to 47 s.", "r²SCAN single point, 7 runs (spin-polarised): from 11 s (13 atoms, 8×8×8 k-mesh, light settings) to 8.5 min (52 atoms, 288 k-points) on 16 vCPUs (AMD EPYC), summing to 17 min.", "r²SCAN single point with band energies (13 atoms, 1,152 k-points, bands at 129 k-points, spin-polarised): 8.4 min on 4 vCPUs (AMD EPYC 7R32).", "r²SCAN single point with density of states (13 atoms, 144 k-points, 1,152-point k-mesh for the density of states, spin-polarised): 1.9 min on 4 vCPUs (Intel Xeon Platinum 8124M).", "r²SCAN+SOC single point with density of states (13 atoms, 144 k-points, 1,152-point k-mesh for the density of states): 28 min on 4 vCPUs (Intel Xeon Platinum 8488C).", "Together these used 16 vCPU-hours."]}}